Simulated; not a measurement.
{"formula": "Hf2Al", "space_group": "I4/mcm", "property": "surface energy and work function", "of": {"face": "(1 0 0)", "termination": "Hf, with Al at 1.03 Å beneath it as cut"}, "method": {"name": "r²SCAN on a slab", "program": "dft", "known_error": "In our r²SCAN tests, work functions were 0.2 eV too low on average and up to 0.7 (37 faces of 16 crystals), and five elements' mean surface energies within 21% of measurement; compounds' are untested."}, "notes": ["The surface stress is rough: in our test on one face of a metal, it went from 0.8 to 1.9 N/m with the mesh and the thickness.", "The cut breaks 33.7 Hf–Hf (3.23 to 3.66 Å) and 22.4 Hf–Al (2.90 Å) bonds per nm², for the two new faces together.", "The slab is bare and stoichiometric. A learned potential (PET-OMat) chose its cut and starting positions, from which r²SCAN relaxed it. A reconstruction may have been missed, and no other thickness was tried.", "The values leave out spin–orbit coupling."], "values": {"surface_energy_J_per_m2": 2.19, "work_function_eV": 3.24, "tensile_surface_stress_averaged_over_directions_N_per_m": -0.9, "outer_atoms_move_out_from_slab_middle_A": {"Hf": -0.34}}, "structure": {"cell": {"a": 6.815, "c": 5.232}, "sites": [["Hf", "8h", 0.1513, 0.6513, 0], ["Al", "4a", 0, 0, 0.25]], "relaxed_in": "r²SCAN", "starting_structure": "a calculated one from the Materials Project", "slab": {"atoms": 30, "thickness_A": 17.0, "surface_cell": {"a": 5.23, "b": 6.81, "gamma": 90.0}}}, "ground_state": {"method": "r²SCAN", "program": "dft", "energy_above_hull_meV_per_atom": 37, "magnetic_order": "none"}, "notes_on_the_results": {"notes": ["Another cut of this face gives 2.17 J/m²."]}, "run_times": {"this_property": ["The learned potential PET-OMat, first guess at the structure, which DFT may not use (6 atoms): 8 s on 4 vCPUs (AMD EPYC).", "The learned potential PET-OMat, screening and relaxations of candidate slabs, 4 runs (at most 112 atoms): from 33 s (1 face) to 3.1 min (14 faces) on 16 vCPUs, summing to 5.9 min.", "r²SCAN relaxation in a fixed cell, 4 runs (cell with vacuum): from 31 s (18 atoms, 49 k-points, 5 steps) to 2.0 min (60 atoms, 21 k-points, 6 steps) on 16 vCPUs, summing to 4.5 min.", "r²SCAN single point, 4 runs: from 23 s (6 atoms, 1,600 k-points) to 6.0 min (24 atoms, 100 k-points, cell with vacuum) on 4 vCPUs, summing to 9.7 min.", "r²SCAN single point, 4 runs: from 36 s (18 atoms, 121 k-points, cell with vacuum) to 2.7 min (60 atoms, 44 k-points, cell with vacuum) on 16 vCPUs (AMD EPYC), summing to 5.0 min.", "Together these used 4.8 vCPU-hours.", "These runs were for 4 cuts of its faces together."]}}